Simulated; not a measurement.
{"material": "amorphous Y₀.₆Nb₀.₄O₁.₉ on GaAs", "family": "amorphous insulators on silicon, germanium and other cubic channels", "design": {"channel": "GaAs", "host": "Y", "guest": "Nb", "share": 0.4, "nitrogen": 0}, "what": "one cell of amorphous Y₀.₆Nb₀.₄O₁.₉", "formula": "Nb14Y20O65", "method": "Quenched from the melt with the learned potential PET-MAD, which also gave the vibrations, and relaxed with its cell in r²SCAN (our DFT code). The gap with vibrations is from one snapshot, so its difference from the gap at rest is noisy. A gap is at Γ. It passes over one filled level for every 20 anions, and up to as many empty ones that are spread over fewer than ten atoms. The optical permittivity is from r²SCAN in VASP.", "check_against_measurements": {"summary": "This method failed its check, against internal photoemission from one group on 12 channels and photoemission from seven groups on silicon. Between channels, a change in the insulator's conduction edge over the channel's valence edge was 0.68 eV off (root mean square), where 0.5 was allowed and predicting no change gives 0.70. A change of insulator was 0.69 eV off for electrons, against 0.64, and 0.87 for holes, against 0.92. Without silica, both were about twice as far off as predicting no change. Against internal photoemission, the conduction edges of insulators other than silica lay 0.5 eV too low on silicon, on average, and 0.5 eV too high on germanium. Barriers for holes were 0.7 eV too high on average, and Al₂O₃'s and HfO₂'s on silicon 0.9 to 2.3 eV too high. Nine of the alloy channels weren't compared, SiGe among them. The channel's gap, which the barrier for electrons subtracts, is unchecked, as are the density, the permittivity and the bonds.", "properties": {}}, "caveats": ["By our own rule, a cell is partly crystallised if its cations' strongest Bragg peak is over half a perfect crystal's. Glassy ones have 0.15 to 0.4 of it, and some lie between.", "The hybrid's gaps of these glasses can miss those of real films by about 2 eV either way. Silica's is 9.9 eV against a measured 8.9 (Afanas'ev and Stesmans, 2000)."], "quench_ps": 14.4, "partly_crystallised": false, "density_g_cm3": 4.75, "optical_permittivity_zz": 4.025, "gap_ev": {"r2scan": 3.865, "hse06": 4.921, "dielectric_dependent_pbe0": 5.674, "dielectric_dependent_pbe0_with_vibrations": 5.157}, "cations": {"Nb": {"anions_around": 5.286, "median_bond_angstrom": 1.906}, "Y": {"anions_around": 6.7, "median_bond_angstrom": 2.319}}, "largest_force_left_ev_angstrom": 0.047, "structure_from_learned_potential": {"lattice_angstrom": [[11.324, 0.0, 0.0], [0.0, 11.324, 0.0], [0.0, 0.0, 11.324]], "sites_fractional": [["O", 0.4999, 0.3498, 0.9067], ["Y", 0.5867, 0.7912, 0.7147], ["O", 0.8991, 0.0989, 0.3871], ["O", 0.4121, 0.8075, 0.8105], ["Y", 0.0893, 0.8194, 0.6974], ["Y", 0.3177, 0.8751, 0.1727], ["O", 0.2158, 0.5489, 0.2342], ["Y", 0.9671, 0.6203, 0.8156], ["O", 0.1272, 0.0451, 0.4036], ["O", 0.5709, 0.305, 0.6545], ["Nb", 0.0208, 0.9722, 0.3005], ["O", 0.2296, 0.7584, 0.3387], ["O", 0.6018, 0.9882, 0.2614], ["O", 0.7782, 0.8523, 0.0136], ["O", 0.0035, 0.9836, 0.6349], ["Nb", 0.801, 0.474, 0.3116], ["Nb", 0.7486, 0.0228, 0.9239], ["Y", 0.0555, 0.2445, 0.3808], ["O", 0.3642, 0.2335, 0.0732], ["Y", 0.6581, 0.3764, 0.0349], ["O", 0.7812, 0.5746, 0.439], ["O", 0.9334, 0.5496, 0.2403], ["O", 0.629, 0.7465, 0.1317], ["Nb", 0.7295, 0.6858, 0.9832], ["O", 0.4082, 0.0977, 0.8237], ["O", 0.3783, 0.1948, 0.5524], ["O", 0.3608, 0.4224, 0.7318], ["O", 0.2128, 0.2443, 0.7129], ["O", 0.2347, 0.8848, 0.569], ["Y", 0.0768, 0.687, 0.2354], ["O", 0.8626, 0.5959, 0.0026], ["O", 0.1692, 0.1417, 0.9831], ["Nb", 0.515, 0.6086, 0.1612], ["O", 0.1089, 0.6177, 0.0464], ["O", 0.8695, 0.9719, 0.1984], ["O", 0.2425, 0.8763, 0.9937], ["O", 0.4951, 0.5961, 0.3238], ["O", 0.1528, 0.6426, 0.7434], ["O", 0.1893, 0.3928, 0.0188], ["Y", 0.1786, 0.0749, 0.6146], ["Y", 0.3096, 0.2711, 0.888], ["Nb", 0.7163, 0.8925, 0.1859], ["Nb", 0.5415, 0.2737, 0.4578], ["O", 0.5467, 0.5735, 0.7067], ["O", 0.1972, 0.3743, 0.4785], ["O", 0.4216, 0.4682, 0.1373], ["Y", 0.5758, 0.1033, 0.7022], ["O", 0.9859, 0.8229, 0.3694], ["Y", 0.8397, 0.7576, 0.4958], ["Y", 0.8275, 0.173, 0.1912], ["O", 0.198, 0.9727, 0.7949], ["O", 0.0422, 0.1351, 0.1985], ["O", 0.3911, 0.6743, 0.5514], ["O", 0.6153, 0.1313, 0.4939], ["O", 0.9392, 0.7048, 0.6449], ["O", 0.4426, 0.9683, 0.0309], ["O", 0.6563, 0.3868, 0.4203], ["Y", 0.5755, 0.57, 0.4978], ["Nb", 0.3534, 0.945, 0.8863], ["O", 0.5168, 0.9429, 0.6178], ["O", 0.3039, 0.0623, 0.2147], ["O", 0.6638, 0.9478, 0.804], ["Nb", 0.8887, 0.0809, 0.5629], ["O", 0.3838, 0.6973, 0.1247], ["O", 0.6506, 0.25, 0.1714], ["O", 0.7885, 0.9456, 0.5404], ["O", 0.1957, 0.3016, 0.2532], ["Nb", 0.2184, 0.1791, 0.1394], ["Y", 0.6082, 0.9318, 0.4508], ["O", 0.3428, 0.5716, 0.928], ["O", 0.7183, 0.411, 0.8328], ["O", 0.6443, 0.7453, 0.5395], ["O", 0.4571, 0.254, 0.3205], ["O", 0.885, 0.3277, 0.3117], ["Y", 0.335, 0.623, 0.7477], ["O", 0.0246, 0.1955, 0.563], ["Y", 0.0675, 0.9557, 0.9644], ["O", 0.4291, 0.8797, 0.3693], ["Y", 0.8641, 0.2711, 0.8348], ["O", 0.4323, 0.4175, 0.4964], ["O", 0.6866, 0.1697, 0.8782], ["O", 0.6876, 0.5012, 0.1962], ["O", 0.9767, 0.4265, 0.8602], ["O", 0.9057, 0.0745, 0.9101], ["Y", 0.991, 0.4435, 0.0485], ["Nb", 0.5654, 0.4182, 0.7722], ["Y", 0.334, 0.4236, 0.3195], ["Nb", 0.3007, 0.3323, 0.5999], ["O", 0.7324, 0.7026, 0.8248], ["Nb", 0.3255, 0.7987, 0.4637], ["O", 0.8511, 0.3073, 0.0396], ["O", 0.6007, 0.5717, 0.9986], ["O", 0.6916, 0.0487, 0.0775], ["O", 0.0053, 0.8081, 0.869], ["O", 0.1031, 0.888, 0.1743], ["Nb", 0.2585, 0.5388, 0.0603], ["O", 0.7407, 0.8188, 0.3271], ["Y", 0.5054, 0.1255, 0.156], ["O", 0.8006, 0.1668, 0.671]]}, "structure_after_r2scan": {"lattice_angstrom": [[10.889, 0.021, 0.017], [0.021, 11.456, -0.24], [0.017, -0.24, 11.546]], "sites_fractional": [["O", 0.4893, 0.3583, 0.9019], ["Y", 0.5863, 0.7952, 0.7021], ["O", 0.8971, 0.094, 0.3863], ["O", 0.4113, 0.8119, 0.8074], ["Y", 0.0799, 0.8233, 0.6979], ["Y", 0.358, 0.8869, 0.1653], ["O", 0.2286, 0.5492, 0.2308], ["Y", 0.9535, 0.6226, 0.8028], ["O", 0.1362, 0.0454, 0.4083], ["O", 0.5626, 0.2967, 0.6515], ["Nb", 0.0356, 0.966, 0.3], ["O", 0.1927, 0.6866, 0.4184], ["O", 0.5635, 0.9648, 0.2417], ["O", 0.7514, 0.8589, 0.0054], ["O", 0.9989, 0.9824, 0.6238], ["Nb", 0.8091, 0.4696, 0.3084], ["Nb", 0.7334, 0.0251, 0.929], ["Y", 0.0594, 0.2369, 0.3855], ["O", 0.3718, 0.2315, 0.0651], ["Y", 0.6498, 0.3728, 0.0306], ["O", 0.7898, 0.5753, 0.4327], ["O", 0.9393, 0.5444, 0.233], ["O", 0.646, 0.737, 0.1438], ["Nb", 0.7244, 0.6864, 0.9789], ["O", 0.4044, 0.0989, 0.8127], ["O", 0.3608, 0.195, 0.5436], ["O", 0.3549, 0.4271, 0.7302], ["O", 0.2051, 0.2478, 0.7131], ["O", 0.2335, 0.8829, 0.5787], ["Y", 0.0885, 0.682, 0.2521], ["O", 0.8701, 0.6099, 0.9943], ["O", 0.1577, 0.1552, 0.9838], ["Nb", 0.5265, 0.6032, 0.1762], ["O", 0.1187, 0.6273, 0.0567], ["O", 0.8868, 0.9582, 0.1851], ["O", 0.2502, 0.903, 0.0014], ["O", 0.4912, 0.5866, 0.3338], ["O", 0.1451, 0.6468, 0.7385], ["O", 0.1977, 0.4039, 0.0113], ["Y", 0.1835, 0.0737, 0.6139], ["Y", 0.3025, 0.2722, 0.8863], ["Nb", 0.7163, 0.8962, 0.1811], ["Nb", 0.541, 0.2748, 0.4584], ["O", 0.5568, 0.5641, 0.7038], ["O", 0.1871, 0.3759, 0.4791], ["O", 0.4356, 0.4667, 0.1354], ["Y", 0.582, 0.0997, 0.6921], ["O", 0.9855, 0.8275, 0.369], ["Y", 0.8377, 0.7658, 0.4881], ["Y", 0.8452, 0.177, 0.1757], ["O", 0.1884, 0.9754, 0.8001], ["O", 0.054, 0.1203, 0.2007], ["O", 0.406, 0.6801, 0.5758], ["O", 0.606, 0.1268, 0.4829], ["O", 0.9224, 0.7149, 0.6427], ["O", 0.4675, 0.9782, 0.0114], ["O", 0.6643, 0.3815, 0.4261], ["Y", 0.5805, 0.5652, 0.5022], ["Nb", 0.3581, 0.9531, 0.8811], ["O", 0.5073, 0.9428, 0.6108], ["O", 0.3144, 0.0705, 0.208], ["O", 0.6629, 0.9528, 0.7974], ["Nb", 0.8819, 0.0804, 0.5574], ["O", 0.3924, 0.696, 0.1359], ["O", 0.6617, 0.259, 0.1714], ["O", 0.7711, 0.9503, 0.5423], ["O", 0.1927, 0.3051, 0.2475], ["Nb", 0.2215, 0.1828, 0.1359], ["Y", 0.5876, 0.9282, 0.4392], ["O", 0.3546, 0.5879, 0.9308], ["O", 0.7164, 0.4015, 0.832], ["O", 0.6397, 0.7461, 0.5261], ["O", 0.4583, 0.2605, 0.3196], ["O", 0.8951, 0.3242, 0.3084], ["Y", 0.3331, 0.6242, 0.7539], ["O", 0.0219, 0.1933, 0.5639], ["Y", 0.065, 0.9591, 0.959], ["O", 0.4007, 0.8492, 0.3658], ["Y", 0.8678, 0.2701, 0.8368], ["O", 0.429, 0.4161, 0.5015], ["O", 0.6722, 0.1728, 0.8979], ["O", 0.6878, 0.4971, 0.1994], ["O", 0.9754, 0.4309, 0.8524], ["O", 0.8961, 0.0729, 0.9154], ["Y", 0.9959, 0.4581, 0.0374], ["Nb", 0.56, 0.4144, 0.7677], ["Y", 0.3324, 0.4279, 0.324], ["Nb", 0.2896, 0.3341, 0.5999], ["O", 0.7243, 0.6999, 0.8229], ["Nb", 0.3134, 0.7763, 0.4808], ["O", 0.8603, 0.3125, 0.0344], ["O", 0.6057, 0.5686, 0.0048], ["O", 0.7017, 0.0534, 0.0952], ["O", 0.9981, 0.8099, 0.8682], ["O", 0.1469, 0.8699, 0.2096], ["Nb", 0.2709, 0.5481, 0.0601], ["O", 0.7401, 0.8431, 0.3269], ["Y", 0.5138, 0.1348, 0.1574], ["O", 0.7925, 0.1649, 0.6751]]}, "run_times": ["r²SCAN and HSE06 on the channel's crystal in our DFT code (8 atoms): 46 s on 16 vCPUs (Intel Xeon).", "melt, quench and vibrations of the glass with PET-MAD, 6 runs (99 atoms): 999 to 1,893 s each on 4 vCPUs (AMD EPYC, Intel Xeon).", "r²SCAN relaxation of the glass in our DFT code, 6 runs (99 atoms): 93 to 601 s each on 16 vCPUs (AMD EPYC, Intel Xeon).", "levels of the glass in our DFT code, once with HSE06 and twice with dielectric-dependent PBE0, 6 runs (99 atoms): 321 to 788 s each on 16 vCPUs (AMD EPYC, Intel Xeon).", "melt and quench of the insulator on the channel with PET-MAD, 10 runs (222 atoms): 497 to 1,052 s each on 16 vCPUs (AMD EPYC, Intel Xeon).", "r²SCAN relaxation of the stack in our DFT code, 10 runs (222 atoms): 207 to 585 s each on 16 vCPUs (AMD EPYC, Intel Xeon)."]}